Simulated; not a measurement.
{"formula": "BaPr2FeS5", "space_group": "I4/mcm", "property": "Bader charges", "method": {"name": "r²SCAN, with Bader's analysis of the density", "program": "our DFT code", "known_error": "In our tests on ten compounds of lanthanides with 4f in the core, our DFT code's charge on the lanthanide was 0.03 to 0.08 e higher than VASP's, and no other element's differed by more."}, "notes": ["A Bader charge is not an oxidation state: in a salt it's usually smaller, and in an alloy it also counts how the atoms share the space.", "Our own script averages the atoms' charges, and gives any maximum of the density on a bond between two like atoms of a non-metal or metalloid to those atoms.", "The remaining notes are on the crystal's structure and ground state.", "Pr is calculated as trivalent, with its 4f electrons held in the core, so their moment and levels are left out. Its PAW file is pslibrary's, regenerated with an added f projector that was set by agreement with VASP.", "r²SCAN can choose the wrong magnetic order, or give one to a crystal that really has none."], "caution": "The crystal's structure or ground state is in some doubt; see the notes after the results.", "values": {"mean_charges_e": {"Ba": 1.53, "Pr": 1.93, "Fe": 1.04, "S": -1.29}, "mean_basin_volumes_Å3": {"Ba": 26.2, "Pr": 19.2, "Fe": 12.3, "S": 27.3}}, "structure": {"cell": {"a": 7.943, "c": 13.522}, "sites": [["Ba", "4a", 0, 0, 0.25], ["Pr", "8h", 0.1618, 0.6618, 0], ["Fe", "4b", 0, 0.5, 0.25], ["S", "4c", 0, 0, 0], ["S", "16l", 0.1484, 0.6484, 0.3633]], "relaxed_in": "r²SCAN", "starting_structure": "a calculated one from the Materials Project"}, "ground_state": {"method": "r²SCAN", "program": "our DFT code", "energy_above_hull_meV_per_atom": 11, "magnetic_order_without_4f_moments": "antiferromagnetic"}, "notes_on_the_results": {"notes": ["The remaining notes are on the crystal's structure and ground state.", "Calculated moments can open a gap as narrow as this crystal's in one that is really a metal, as r²SCAN's do in TaSe₂, though a real gap may also be wider."]}, "run_times": {"this_property": ["Our DFT code, r²SCAN single point with Bader charges (36 atoms, 128 k-points, spin-polarised): 99 s on 16 vCPUs (AMD EPYC)."]}}